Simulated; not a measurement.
{"formula": "AuIrTe2", "space_group": "R-3m", "property": "Mössbauer parameters", "of": {"nucleus": "193Ir"}, "method": {"name": "r²SCAN+rVV10", "program": "dft", "known_error": "These runs use's own PAW data, which differ from the ground state's."}, "notes": ["Spin–orbit coupling is left out, which can move the gradients at and beside Au, Ir and Te. In our tests it moved some heavy elements' by next to nothing, and Bi's in Bi₂Se₃ by over half.", "The remaining notes are on the crystal's structure and ground state.", "Without spin–orbit coupling, a narrow gap in r²SCAN+rVV10 of a compound of Sb, Te, Hg or Tl can be too wide as well as too narrow.", "With spin–orbit coupling a gap in r²SCAN+rVV10 is usually too narrow, so it needn't be nearer the real one than the gap without."], "values": {"sites": {"Ir": {"isomer_shift_mm_per_s": -0.42, "quadrupole_splitting_mm_per_s": 2.52, "Vzz_1e21_V_per_m2": 16.3, "asymmetry": 0, "Vzz_axis": "along c"}}}, "structure": {"cell": {"a": 3.989, "c": 23.327}, "sites": [["Au", "3a", 0, 0, 0], ["Ir", "3b", 0, 0, 0.5], ["Te", "6c", 0, 0, 0.1105]], "relaxed_in": "r²SCAN+rVV10", "starting_structure": "a calculated one from the Alexandria database"}, "ground_state": {"method": "r²SCAN+rVV10", "program": "dft", "energy_above_hull_meV_per_atom": 124, "magnetic_order": "none"}, "notes_on_the_results": {"notes": ["The parameters are for atoms at rest. Velocities are for the γ ray of 73 keV. The splitting has the sign of eQVzz, for the ground level's tabulated quadrupole moment Q of +751 mb (Stone, IAEA, INDC(NDS)-0833, 2021).", "By Löwdin's projections in the DFT code, Ir's d orbitals hold 8.13 electrons, and dxy + dx²−y² − (dxz + dyz)/2 − dz² is +0.04, with z along the axis of Vzz. These counts move charge from anions to cations, so they compare only between sites with like neighbours, and to about 0.03 electron. A positive imbalance makes Vzz more positive, but uneven p orbitals, which aren't counted, often outweigh it.", "The isomer shift is against Ir metal, from the density at the nucleus by a straight line that is fitted to the measured shifts of 7 sites. So few sites make the known error itself unsure, and five of them are complex ions, which we calculated in salts of our own choice.", "The remaining notes are on the crystal's structure and ground state.", "Spin–orbit coupling takes the ground state's density of states at the Fermi level from 0.00 to 0.02 per eV per atom."]}, "run_times": {"this_property": ["r²SCAN+rVV10 single point with electric field gradients (4 atoms, 432 k-points): 9 s on 4 vCPUs (Intel Xeon).", "r²SCAN+rVV10 single point (4 atoms, 432 k-points): 12 s on 4 vCPUs (AMD EPYC).", "Together these used 84 vCPU-seconds."]}}